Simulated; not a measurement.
{"series": "B between two crystals of Mo(110)", "what_changes": "its amount", "about": "These values are gathered from the members' own records, and the series may have further members that aren't given here. A pair of members is compared in the methods that have both. The methods disagree on it if two put it in opposite orders, each by more than any stated margin, and it's otherwise too close to tell if one is within that margin. Signs are counted likewise. A percentage is null where the mean size is within the margin. Agreement between methods doesn't show that they're right.", "quantities": [{"quantity": "the specific resistance at 300 K, in fΩ m²", "methods_and_checks": ["Landauer transmission at zero bias between perfect leads, by plane-wave DFT, with every method on one structure. The value is 1/G − (1/G₁ + 1/G₂)/2, where G₁ and G₂ are the ballistic conductances of the two leads alone. A join with foreign atoms is in the lowest form that was found with the conductors' faces free to rearrange, and not as a process would leave it. Leads of one conductor are aligned or twinned, so their clean join has no ordinary grain boundary and little or no resistance, whereas two conductors' has its own. Its values can differ twofold between nearly tied forms, or between repeats. This method missed its lab check. On sharp joins of 27 pairs of elemental metals, the main method differed from the resistances measured in cold, mostly sputtered multilayers by a factor of 1.8 on average, with 16 too high, and several off by over threefold. A magnet counted by a quarter of the sum of its two spins' resistances. Without the 4 pairs that mix most in those samples the mean factor was 1.6. Where two pairs' measurements differ by over 75%, it ordered them rightly 83% of the time. Through a layer of h-BN it was many orders of magnitude under the one measurement, whose transferred sheet may not have been in clean contact. We found no usable measurement for a conducting liner, a residue or a compound's join."], "members": [{"member": "about 3 B atoms per nm²", "note": "It has 3.6 per nm². From the bottom up, the repeat's layers of atoms around the B are 8 Mo / 8 Mo / 7 Mo + 2 B (over 0.8 Å) / 8 Mo / 8 Mo, with 2.2, 2.2, 2.2 and 2.2 Å between their mean heights. Those foreign atoms have 1 bond to each other. The plane there that the fewest bonds between the leads' atoms cross has 91% as many as in the lower crystal, counting a bond as fading from 2.81 to 3.14 Å. Other forms, in r²SCAN: 0.248 (0.04 J/m² higher) and 0.29 (0.05 J/m² higher).", "r²SCAN": 0.28, "PBEsol": 0.269, "LAK": 0.294}, {"member": "about 7.5 B atoms per nm²", "note": "It has 7.1 per nm². From the bottom up, the repeat's layers of atoms around the B are 8 Mo / 8 Mo / 1 B / 7 Mo + 2 B / 1 B / 8 Mo / 8 Mo, with 2.2, 1.4, 0.9, 0.9, 1.4 and 2.2 Å between their mean heights. Those foreign atoms have 4 bonds to each other. The plane there that the fewest bonds between the leads' atoms cross has 85% as many as in the lower crystal, counting a bond as fading from 2.81 to 3.14 Å. Other forms, in r²SCAN: 0.402 (0.01 J/m² higher) and 0.415 (0.06 J/m² higher).", "r²SCAN": 0.357, "PBEsol": 0.335, "LAK": 0.38}, {"member": "about 12 B atoms per nm²", "note": "It has 12.5 per nm². The given form has 2 fewer of the conductor's atoms than two perfect faces. That takes diffusion, so a real interface needn't reach it. From the bottom up, the repeat's layers of atoms around the B are 8 Mo / 8 Mo / 3 B / 6 Mo + 1 B / 3 B / 8 Mo / 8 Mo, with 2.2, 1.5, 0.9, 0.9, 1.5 and 2.2 Å between their mean heights. Those foreign atoms have 5 bonds to each other. The plane there that the fewest bonds between the leads' atoms cross has 65% as many as in the lower crystal, counting a bond as fading from 2.81 to 3.14 Å. Other forms, in r²SCAN: 0.846 (0.01 J/m² higher).", "r²SCAN": 0.767, "PBEsol": 0.729, "LAK": 0.815}], "agreement": {"margin": 0.02, "all methods": {"on_each_member's_sign": {"agree": 3, "disagree": 0}, "on_each_pair's_order": {"agree": 3, "disagree": 0}}, "PBEsol against r²SCAN": {"on_each_member's_sign": {"agree": 3, "disagree": 0}, "on_each_pair's_order": {"agree": 3, "disagree": 0}, "mean_difference": -0.0237, "mean_absolute_difference_as_percent_of_the_mean_size": 5.1, "mean_absolute_difference_in_changes_between_members_as_percent_of_their_mean_size": 5.5}, "LAK against r²SCAN": {"on_each_member's_sign": {"agree": 3, "disagree": 0}, "on_each_pair's_order": {"agree": 3, "disagree": 0}, "mean_difference": 0.0283, "mean_absolute_difference_as_percent_of_the_mean_size": 6.1, "mean_absolute_difference_in_changes_between_members_as_percent_of_their_mean_size": 7.0}}}, {"quantity": "the least work of separation that was found, with the foreign atoms free to take either face, in J/m²", "methods_and_checks": ["Plane-wave DFT, at 0 K, with the other methods as single points. A join with foreign atoms is in the lowest form that was found with the conductors' faces free to rearrange, and not as a process would leave it. Leads of one conductor are aligned or twinned, so their clean join has no ordinary grain boundary and little or no resistance, whereas two conductors' has its own. Its values can differ twofold between nearly tied forms, or between repeats. The work of separation is the least that was found for a cut at the join, with the foreign atoms free to take any place on either face, so a fast crack may need more. The leads' atoms only relax after each such move, though that can rebuild a face. None comes from or goes to the bulk on parting, so the faces keep any vacancies of the join. Works of adhesion missed our lab check, on 12 similar pairs, nearly all with Cu. Clean cells at 0 K differed from the measurements, most of which were made hot, by 99% of their size on average (10 too high)."], "members": [{"member": "about 3 B atoms per nm²", "note": "It has 3.6 per nm². From the bottom up, the repeat's layers of atoms around the B are 8 Mo / 8 Mo / 7 Mo + 2 B (over 0.8 Å) / 8 Mo / 8 Mo, with 2.2, 2.2, 2.2 and 2.2 Å between their mean heights. Those foreign atoms have 1 bond to each other. The plane there that the fewest bonds between the leads' atoms cross has 91% as many as in the lower crystal, counting a bond as fading from 2.81 to 3.14 Å.", "r²SCAN": 5.56, "PBEsol": 5.79, "RPBE": 4.83}, {"member": "about 7.5 B atoms per nm²", "note": "It has 7.1 per nm². From the bottom up, the repeat's layers of atoms around the B are 8 Mo / 8 Mo / 1 B / 7 Mo + 2 B / 1 B / 8 Mo / 8 Mo, with 2.2, 1.4, 0.9, 0.9, 1.4 and 2.2 Å between their mean heights. Those foreign atoms have 4 bonds to each other. The plane there that the fewest bonds between the leads' atoms cross has 85% as many as in the lower crystal, counting a bond as fading from 2.81 to 3.14 Å.", "r²SCAN": 5.52, "PBEsol": 5.78, "RPBE": 4.82}, {"member": "about 12 B atoms per nm²", "note": "It has 12.5 per nm². The given form has 2 fewer of the conductor's atoms than two perfect faces. That takes diffusion, so a real interface needn't reach it. From the bottom up, the repeat's layers of atoms around the B are 8 Mo / 8 Mo / 3 B / 6 Mo + 1 B / 3 B / 8 Mo / 8 Mo, with 2.2, 1.5, 0.9, 0.9, 1.5 and 2.2 Å between their mean heights. Those foreign atoms have 5 bonds to each other. The plane there that the fewest bonds between the leads' atoms cross has 65% as many as in the lower crystal, counting a bond as fading from 2.81 to 3.14 Å.", "r²SCAN": 5.21, "PBEsol": 5.55, "RPBE": 4.57}], "agreement": {"margin": 0.05, "all methods": {"on_each_member's_sign": {"agree": 3, "disagree": 0}, "on_each_pair's_order": {"agree": 2, "disagree": 0, "too_close_to_tell": 1}}, "PBEsol against r²SCAN": {"on_each_member's_sign": {"agree": 3, "disagree": 0}, "on_each_pair's_order": {"agree": 2, "disagree": 0, "too_close_to_tell": 1}, "mean_difference": 0.277, "mean_absolute_difference_as_percent_of_the_mean_size": 5.1, "mean_absolute_difference_in_changes_between_members_as_percent_of_their_mean_size": 31.4}, "RPBE against r²SCAN": {"on_each_member's_sign": {"agree": 3, "disagree": 0}, "on_each_pair's_order": {"agree": 2, "disagree": 0, "too_close_to_tell": 1}, "mean_difference": -0.69, "mean_absolute_difference_as_percent_of_the_mean_size": 12.7, "mean_absolute_difference_in_changes_between_members_as_percent_of_their_mean_size": 25.7}}}]}